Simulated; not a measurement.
{"formula": "NbAsPCl13", "space_group": "Cmc2_1", "property": "relaxed structure and formation energy", "method": {"name": "r²SCAN+rVV10", "program": "dft", "known_error": "On crystals of molecules or chains in our tests, it missed measured formation enthalpies by 0.07 eV per atom and volumes by 3% on average. Its competing phases and elements may have used any of our builds. Put on one zero, their energies agreed within 0.13 meV per atom in nine of ten, but about one magnetic run in fifty ended in another state."}, "notes": ["The hull is built from a list of measured and predicted phases of these elements, in the same method. Most of those were relaxed by a learned potential and then loosely by DFT, which in a few left the potential's cell as it was.", "In our tests the cohesive energies of 22 transition metals missed by 0.4 eV per atom on average, and a compound carries its elements' errors in proportion.", "The cohesive energy is relative to free atoms, and not to free molecules.", "A label such as Cl1 counts that element's sites, in the structure's order.", "The formation energy is relative to bcc Nb, grey As, black P (measured enthalpies usually start from red P or else from white P, which lies higher) and Cl₂ molecules.", "Our list of phases has no other structure of this formula, so none was compared.", "In a crystal of molecules, the gap in r²SCAN+rVV10 was typically 35 to 45% narrower than by G₀W₀ in our tests."], "structure": {"cell": {"a": 9.906, "b": 15.733, "c": 11.374}, "sites": [["Nb", "4a", 0, 0.2117, 0], ["As", "4a", 0, 0.4559, 0.1475], ["P", "4a", 0, 0.1336, 0.4655], ["Cl", "4a", 0, 0.0915, 0.1251], ["Cl", "4a", 0, 0.1323, 0.6366], ["Cl", "4a", 0, 0.251, 0.4118], ["Cl", "4a", 0, 0.3334, 0.88], ["Cl", "4a", 0, 0.4443, 0.3411], ["Cl", "8b", 0.1606, 0.0761, 0.4067], ["Cl", "8b", 0.1679, 0.454, 0.6328], ["Cl", "8b", 0.1693, 0.1492, 0.8842], ["Cl", "8b", 0.1695, 0.2749, 0.1213]], "relaxed_in": "r²SCAN+rVV10", "before_relaxation": {"source": "a measured one from the Crystallography Open Database", "space_group": "Cmc2_1", "cell": {"a": 10.03, "b": 16.32, "c": 11.71}, "sites": [["Nb", "4a", 0, 0.2067, 0], ["As", "4a", 0, 0.4576, 0.1536], ["P", "4a", 0, 0.1428, 0.4606], ["Cl", "4a", 0, 0.0856, 0.1147], ["Cl", "4a", 0, 0.135, 0.6304], ["Cl", "4a", 0, 0.254, 0.4062], ["Cl", "4a", 0, 0.3277, 0.8911], ["Cl", "4a", 0, 0.4542, 0.3316], ["Cl", "8b", 0.1582, 0.0845, 0.4053], ["Cl", "8b", 0.1589, 0.4611, 0.6267], ["Cl", "8b", 0.1656, 0.1441, 0.889], ["Cl", "8b", 0.1656, 0.2638, 0.1209]]}}, "values": {"formation_energy_eV_per_atom": -1.157, "energy_above_hull_meV_per_atom": 6, "cohesive_energy_eV_per_atom": 3.06, "band_gap_eV": 2.63, "gap_is_direct": true, "least_direct_gap_eV": 2.63, "density_g_per_cm3": 2.47, "volume_Å3_per_atom": 27.7, "magnetic_order": "none", "dimensions_of_bonding": 0, "is_polar": true, "nearest_neighbours_Å": {"P–Cl": 1.95, "As–Cl": 2.19, "Nb–Cl": 2.35}, "neighbours": {"Nb": "6 Cl (3 at 2.35, 1 at 2.37 and 2 at 2.39 Å) [NbCl₆ octahedron]", "As": "3 Cl (2 at 2.19 and 1 at 2.21 Å) [AsCl₃ trigonal pyramid]", "P": "4 Cl at 1.95 Å", "Cl1, Cl4, Cl8 and Cl9": "1 Nb at 2.35 to 2.39 Å", "Cl2, Cl3 and Cl6": "1 P at 1.95 Å", "Cl5 and Cl7": "1 As at 2.19 to 2.21 Å"}, "lowest_mixture_of_other_formulas": [{"formula": "NbPCl10", "space_group": "P-1", "share_of_atoms": 0.75, "formation_energy_eV_per_atom": -1.249, "structure_is_from": "the Materials Project"}, {"formula": "AsCl3", "space_group": "P2_12_12_1", "share_of_atoms": 0.25, "formation_energy_eV_per_atom": -0.905, "structure_is_from": "the Materials Project"}], "energy_above_that_mixture_meV_per_atom": 6}, "measured": ["Measured at an unlisted temperature: a = 10.030 Å, b = 16.320 Å and c = 11.710 Å (Preiss and Reich, Kristall und Technik 6, 375, 1971; COD 1538492). The relaxed volume is 7.5% smaller. In the measured cell, the relaxed fractional coordinates put every atom within 0.19 Å of its measured place. One As atom's 3 nearest Cl in the measured crystal lie at a mean of 2.09 Å, and in the relaxed one the same atoms lie at a mean of 2.20 Å. Either the calculation or the measurement may be at fault, since published coordinates are often much less sure than the cell."], "notes_on_the_results": {"notes": ["DFT reaches this structure both by itself and after a learned potential has taken the relaxation's first steps. No distortion of lower symmetry was looked for, except any that an order of spins or orbitals brings, so the crystal may be unstable against one.", "Its volume ends 8% smaller than in the measured structure from which it began. The calculation leaves out thermal and zero-point expansion.", "The strongest bonds, judged by their lengths, form separate NbCl₆, PCl₄ and AsCl₃ groups, and the shortest contact between those is Cl–Cl at 3.15 Å.", "The relaxed crystal is itself among the listed phases, one from the Materials Project, and the Materials Project or the COD lists a sample in its space group.", "No moments survive from a start with parallel spins.", "The band gap is direct, at the zone-boundary point k = (0, 1, 0). The valence bands are as high at a point near k = (0.2, 1, 0), to within 0.01 eV. Here k is in the reciprocal axes of the conventional cell."]}, "run_times": {"relaxation_and_ground_state": ["The learned potential PET-MAD, first guess at the structure, which DFT may not use (32 atoms): 13 s on 4 vCPUs (Intel Xeon).", "r²SCAN+rVV10 single point, 2 runs (32 atoms, 16 k-points, spin-polarised): 23 to 26 s each on 16 vCPUs.", "r²SCAN+rVV10 relaxation, 3 runs (32 atoms): from 19 s (8 k-points, 6 steps) to 25 s (16 k-points, 8 steps) on 16 vCPUs, summing to 68 s.", "r²SCAN+rVV10 single point with band energies, 2 runs (32 atoms, 16 k-points): 15 s (bands at 20 k-points) and 23 s (bands at 36 k-points) on 16 vCPUs (AMD EPYC).", "Together these used 42 vCPU-minutes."]}}